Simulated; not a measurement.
{"formula": "AgCo5S8", "space_group": "F-43m", "property": "lattice thermal conductivity", "of": {"temperature_K": 600}, "method": {"name": "the phonons' Boltzmann equation with three-phonon, four-phonon and isotope scattering but none by electrons or spins, and wave-like tunnelling between branches, on forces from r²SCAN", "program": "The DFT code, phono3py 4.13 and FourPhonon 1.3, with our own scripts for the force constants", "known_error": "In our test on six metals, against the lattice's part in published calculations that have the electrons' scattering, three came within 15% and three were about 2 to 4 times too high, and four carbides and nitrides that we checked for their high values were 4 to 9 times too high."}, "notes": ["The crystal is taken as perfectly ordered, and any mixing of its elements on one kind of site, as in a solid solution, would usually lower the conductivity, and greatly if their masses differ widely.", "The conductivity is a mean over directions, for the perfect lattice as it is at 0 K, whether or not that survives to this temperature.", "The force constants were fitted to the forces in 56 randomly displaced supercells, without the long-range forces of Born charges, which need a gap.", "The forces are those of the ferromagnetic state that was calculated, at 0 K. Heat that the spins carry is left out, and so is their scattering of phonons. That scattering would lower the lattice's part, above all where the spins are disordered.", "In r²SCAN the crystal has no gap, or one of under 0.1 eV. Heat that electrons carry, which is most of a good metal's, is left out, and so is their scattering of phonons. In our test, InAs, InSb and black phosphorus, whose calculated gaps are under 0.1 eV, came within 13% of their measured conductivities. Cu, TiC and θ-TaN came within 15% of the lattice's part in published calculations that have that scattering, but W was 4 times as high. Al was about 2 to 3.5 times as high as published even without it. TiN, HfN, TaC and NbC, which were checked for their high values, were 4 to 9 times as high as published lattice parts.", "The strongest bonds set the cubic forces' share, which says little of a loosely held atom.", "The carriers' medians are weighted by the heat that each mode carries, and that of the free path needn't be the product of the other two. These medians follow whichever modes still carry the heat, so more scattering can raise them.", "Branches are counted from the lowest at each wavevector.", "The phonons' mesh has 729 wavevectors, and a listed mode's share of the heat is that of all its equivalent wavevectors together. The modes nearest Γ also stand for the longer waves that the mesh misses, so their shares, and those of the lowest frequencies, depend on the mesh.", "Tunnelling between branches is in the conductivity, and is left out of the shares of the heat and of the medians.", "An element's sites are numbered in the order in which the structure lists them.", "The heat capacity and the diffusivity too are the vibrations' alone.", "The supercells' electrons are smeared by 0.2 eV, which weakens any anomaly that comes from the Fermi surface.", "Wavevectors q are in the reciprocal axes of the conventional cell.", "The remaining notes are on the crystal's structure and ground state.", "Without a U, r²SCAN can turn an insulating sulfide or selenide with moments into a metal, as r²SCAN did GaV₄S₈ in our tests, though most such metals had no gap in HSE06 either.", "r²SCAN can give a metal moments that are too large, or that the real one lacks, and can choose the wrong order."], "caution": "Some of these results are doubtful; see the notes after them.", "structure": {"cell": {"a": 9.583}, "sites": [["Ag", "4a", 0, 0, 0], ["Co", "4c", 0.25, 0.25, 0.25], ["Co", "16e", 0.6262, 0.6262, 0.6262], ["S", "16e", 0.3865, 0.3865, 0.3865], ["S", "16e", 0.8566, 0.8566, 0.8566]], "relaxed_in": "r²SCAN", "starting_structure": "a guess, made by putting other elements into a known structure and scaling its cell"}, "values": {"conductivity_W_per_m_K": 6.6, "isotopically_pure_conductivity_W_per_m_K": 6.7, "conductivity_in_100_nm_grains_W_per_m_K": 3.5, "frequency_below_which_heat_is_carried_in_100_nm_grains_cm-1": {"50%": 71, "90%": 207}, "percent_of_heat_by_the_lowest_three_branches_in_100_nm_grains": 67, "lattice_thermal_diffusivity_mm2_per_s": 2.6, "isochoric_heat_capacity_MJ_per_m3_K": 2.54, "heat_carriers": {"median_free_path_nm": 73, "median_speed_km_per_s": 2.9, "median_lifetime_ps": 23, "percent_of_heat_capacity_that_carries_half_the_heat": 0.35}, "frequency_below_which_heat_is_carried_cm-1": {"50%": 42, "90%": 154}, "percent_of_heat_by_frequency_cm-1": {"0 to 25": 29, "25 to 50": 27, "50 to 75": 21, "75 to 100": 4, "100 to 125": 4, "125 to 150": 4, "150 to 175": 4, "175 to 200": 1, "200 to 225": 3, "over 225": 3}, "percent_of_heat_by_branch": {"1": 29, "2": 31, "3": 23, "4": 1, "5": 1, "6": 2, "7 to 42": 13}, "modes_that_carry_the_most_heat": [{"branch": 2, "at": "q = (1/9, 1/9, 1/9)", "equivalent_wavevectors": 8, "frequency_cm-1": 20, "speed_km_per_s": 2.9, "lifetime_ps": 200, "percent_of_heat": 9.5}, {"branch": 1, "at": "q = (1/9, 1/9, 1/9)", "equivalent_wavevectors": 8, "frequency_cm-1": 20, "speed_km_per_s": 2.9, "lifetime_ps": 200, "percent_of_heat": 9.5}, {"branch": 3, "at": "q = (1/9, 1/9, 1/9)", "equivalent_wavevectors": 8, "frequency_cm-1": 39, "speed_km_per_s": 5.6, "lifetime_ps": 39, "percent_of_heat": 7.3}, {"branch": 1, "at": "q = (2/9, 0, 0)", "equivalent_wavevectors": 6, "frequency_cm-1": 23, "speed_km_per_s": 3.0, "lifetime_ps": 130, "percent_of_heat": 4.8}, {"branch": 2, "at": "q = (2/9, 0, 0)", "equivalent_wavevectors": 6, "frequency_cm-1": 23, "speed_km_per_s": 3.0, "lifetime_ps": 130, "percent_of_heat": 4.8}, {"branch": 3, "at": "q = (2/9, 0, 0)", "equivalent_wavevectors": 6, "frequency_cm-1": 44, "speed_km_per_s": 5.6, "lifetime_ps": 35, "percent_of_heat": 4.5}, {"branch": 3, "at": "q = (1/3, 1/9, 1/9)", "equivalent_wavevectors": 24, "frequency_cm-1": 71, "speed_km_per_s": 4.9, "lifetime_ps": 11, "percent_of_heat": 3.3}, {"branch": 3, "at": "q = (2/9, 2/9, 0)", "equivalent_wavevectors": 12, "frequency_cm-1": 61, "speed_km_per_s": 5.1, "lifetime_ps": 16, "percent_of_heat": 2.8}], "heat_capacity_weighted_anharmonic_linewidth_percent_of_frequency": 1.3, "cubic_forces_at_classical_thermal_displacements_percent_of_harmonic": 22, "four_phonon_percent_of_heat_carrying_phonons_scattering": 9, "tunnelling_percent_of_conductivity": 3}, "ground_state": {"method": "r²SCAN", "program": "dft", "energy_above_hull_meV_per_atom": 20, "magnetic_order": "ferromagnetic"}, "notes_on_the_results": {"notes": ["Its phonons live so long that scattering by electrons, which is left out, may well dominate. So the conductivity may be several times too high, and fall too fast with temperature.", "The conductivity would be 10% higher without four-phonon scattering, and unchanged in the relaxation-time approximation.", "Our own correction for the longest sound waves, which phono3py's mesh samples poorly, gives 18% of the conductivity.", "The grains' walls are taken to scatter every phonon. The conductivity in grains includes 0.21 W/(m K) of tunnelling, which was calculated again with the walls' scattering added to the modes' widths.", "Tunnelling isn't calculated again for the mean values without four-phonon scattering and with one isotope of each element, but is held at 0.21 W/(m K).", "By the fitted force constants, the lowest optical mode at Γ is 108 cm⁻¹, with 73% of its kinetic energy on Ag, 14% on S and 13% on Co; and the lowest mode of the waves that double the cell, at L, is 69 cm⁻¹, moving the atoms mostly across the wavevector, with 38% of its kinetic energy on Ag, 31% on S (20% on S2 and 11% on S1) and 31% on Co (29% on Co2). A mode can be low because its atoms are heavy, so these shares needn't show which atom is held most loosely.", "A separate calculation of its harmonic spectrum, by frozen waves, found no imaginary mode at its own wavevectors.", "The remaining notes are on the crystal's structure and ground state.", "The Co ions lie on a symmetry axis and, by a rough count from the net moment, may have their d level partly filled. Uniform strains that split it led to no clearly lower state, but no run started from a Jahn–Teller distortion that alternates from ion to ion. So r²SCAN could have missed a gap that needs such a distortion, or an order of the orbitals or charges."]}, "run_times": {"this_property": ["Drawing of randomly displaced supercells: 1 s on 4 vCPUs (AMD EPYC).", "r²SCAN single point, 60 runs (spin-polarised): from 41 s (42 atoms, 32 k-points) to 4.1 min (70 atoms, 50 k-points) on 16 vCPUs (AMD EPYC), summing to 91 min.", "phono3py and FourPhonon, phonon Boltzmann transport with three-phonon scattering and randomly sampled four-phonon processes, after a fit of force constants to given forces (14 atoms, 729 three-phonon q-points): 86 s on 16 vCPUs (AMD EPYC).", "Together these used 25 vCPU-hours."]}}